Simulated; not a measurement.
{"formula": "Ga2AlN3", "space_group": "Imm2", "property": "point defect", "of": {"defect": "Mg on Al's site"}, "method": {"name": "DD-RSH-CAM supercell at one k-point, with the atoms held where r²SCAN left them after a search in PBEsol, and corrected for its size", "program": "VASP 6.6.1, with our DFT code for the band gap and the permittivities, and pydefect 0.10.1 for the correction", "known_error": "Four deep acceptors' levels were 0.4 to 1.2 eV deeper than measured."}, "notes": ["Charges from +1 to −1 were calculated, in a supercell of 72 atoms whose images lie 9.5 Å apart. There, at one mean-value k-point, away from Γ, VASP relaxed nine defect structures with PBEsol, and then, with r²SCAN, the best at each charge that the defect held. A relaxation stops, often at its first step in the second functional, once it is predicted to gain under 4 meV more in the first or 8 meV in the second, and that gain is counted. One that runs out of steps may have up to 50 meV left. The size correction (after Kumagai and Oba) uses a static permittivity of 9.2.", "Only the nearest neighbours are listed, so longer bonds may be left out.", "The remaining notes are on the crystal's structure and ground state.", "The gap in r²SCAN is typically 20 to 30% too narrow, by our tests."], "structure": {"cell": {"a": 3.151, "b": 9.453, "c": 4.451}, "sites": [["Ga", "4d", 0, 0.3341, 0], ["Al", "2a", 0, 0, 0.0011], ["N", "2b", 0, 0.5, 0.7377], ["N", "4d", 0, 0.1627, 0.7565]], "relaxed_in": "r²SCAN", "starting_structure": "a calculated one from the Alexandria database"}, "values": {"host_band_gap_eV": 4.32, "stable_charges": [0, -1], "further_charges_may_be_stable": true, "transition_levels": [{"charges": "0/-1", "above_valence_band_eV": 1.01, "below_conduction_band_eV": 3.31}]}, "ground_state": {"method": "r²SCAN", "program": "our DFT code", "energy_above_hull_meV_per_atom": 13, "magnetic_order": "none"}, "notes_on_the_results": {"notes": ["VASP then ran DD-RSH-CAM on three of the defect's structures and on the perfect cell, with the atoms held. Those are the states that were stable in r²SCAN or might become so, and the hybrid hasn't tested any other charge. The valence-band top is the perfect cell's highest level, moved by r²SCAN's step from its k-point to the true top, and the gap of 4.3 eV is DD-RSH-CAM's by our DFT code. DD-RSH-CAM's share of exact exchange falls from 100% at short range to 20% at long range, which is the inverse of the crystal's electronic permittivity, and is half way between at 0.3 Å.", "As the Fermi level rises through the gap, the defect's charge goes from 0 to −1. (0/−1) lies 1.01 eV above the valence-band top and 3.31 eV below the conduction-band bottom. No positive state was found to be stable in the gap (but no starting structure put a second hole into the first one's distortion).", "Counting from the valence-band top, the study from r²SCAN's energies, in HSE06's gap of 3.8 eV, has (0/−1) at 0.79 eV. That puts (0/−1) 2.98 eV below HSE06's conduction-band bottom. That study's energy at a charge of 0 isn't plain r²SCAN's, whose self-interaction tends to spread a carrier. The trapped hole's energy is taken from its orbital, as calculated in the same structure without that carrier.", "At a charge of −1, it has 4 N at 2.01 Å, where Al had 4 N at 1.89 Å. At a charge of 0, with one unpaired electron and 66% of the atoms' spin on two N, it has 4 N at 2.00 to 2.09 Å, where Al had 4 N at 1.89 Å.", "With self-interaction taken out, the study in r²SCAN traps a hole 0.79 eV from the valence-band top, at a charge of 0. Methods can differ by half an eV or more on such a carrier, even on one structure."]}, "run_times": {"this_property": ["Our DFT code, r²SCAN DFPT permittivity and Born charges with their ground state (6 atoms, 240 k-points, further k-points of its own for the field's response): 14 s on 4 vCPUs (Intel Xeon 6975P-C).", "Our DFT code, RPA@r²SCAN dielectric matrix at one q-point with its ground state (6 atoms, 9 k-points, 595 empty bands, 150 eV screening cutoff): 7 s on 4 vCPUs (AMD EPYC).", "Our DFT code, DD-RSH-CAM single point (6 atoms, 135 k-points): 11 s on 16 vCPUs (Intel Xeon).", "Our DFT code, r²SCAN single point (6 atoms, 135 k-points): 6 s on 4 vCPUs (Intel Xeon Platinum 8488C).", "Our DFT code, HSE06 single point (6 atoms, 135 k-points): 12 s on 16 vCPUs (AMD EPYC).", "Our DFT code, r²SCAN single point with band energies (6 atoms, 243 k-points, bands at 4 k-points): 9 s on 4 vCPUs (Intel Xeon Platinum 8175M).", "Our DFT code, r²SCAN DFPT Γ-point phonons, permittivity and Born charges with their ground state (6 atoms, 240 k-points, further k-points of its own for the field's response): 40 s on 4 vCPUs (Intel Xeon 6975P-C).", "pydefect, finite-size charge corrections, 15 runs: 2 to 3 s each on 4 vCPUs, summing to 36 s.", "Its runs, timed or not, include those on the perfect crystal, and the semilocal search for the defect's structures."]}}